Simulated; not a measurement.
{"formula": "GdPt2Si2", "space_group": "P4/nmm", "property": "plasma frequency and Fermi velocity", "method": {"name": "r²SCAN", "program": "The DFT code and BoltzTraP2 26.3.1", "known_error": "In our tests on 28 metals, its plasma frequencies missed the measured ones by 13% in the median and were mostly too high, most of all in the magnets Fe and FeSn, at 1.7 and 2.6 times the measured."}, "notes": ["BoltzTraP2 interpolated the bands from 5120 irreducible k-points. The sums over the Fermi surface are at 300 K, without spin–orbit coupling. The plasma frequency is Drude's, unscreened. All electrons are taken to have one mean free path λ, which isn't calculated. Correlations that make electrons heavier are left out.", "These are the figures of the magnetic order that is given, and can change much with that order.", "The remaining notes are on the crystal's structure and ground state.", "r²SCAN can choose the wrong magnetic order in a metal."], "caution": "The crystal's structure or ground state is in some doubt; see the notes after the results.", "structure": {"origin_choice": 2, "cell": {"a": 4.199, "c": 9.826}, "sites": [["Gd", "2c", 0.25, 0.25, 0.2543], ["Pt", "2a", 0.75, 0.25, 0], ["Pt", "2c", 0.25, 0.25, 0.6232], ["Si", "2b", 0.75, 0.25, 0.5], ["Si", "2c", 0.25, 0.25, 0.8672]], "relaxed_in": "r²SCAN", "starting_structure": "a measured one from the Crystallography Open Database"}, "values": {"plasma_frequency_eV": 4.15, "rms_fermi_velocity_1e5_m_per_s": 5.1, "resistivity_times_mean_free_path_1e-16_ohm_m2": 15.5, "lowest_plasma_frequency_eV": 3.28, "highest_plasma_frequency_eV": 4.51, "resistivity_times_mean_free_path_along_best_axis_1e-16_ohm_m2": 13.4, "resistivity_times_mean_free_path_along_worst_axis_1e-16_ohm_m2": 22.7}, "ground_state": {"method": "r²SCAN", "program": "dft", "energy_above_hull_meV_per_atom": 0, "magnetic_order": "antiferromagnetic", "kind_of_order_is_decided_in_this_method": false}, "notes_on_the_results": {"notes": ["The plasma frequency is 4.51 eV in the ab plane and 3.28 along c, with a root mean square of 4.15. On their own k-mesh, these sums have 0.44 states per eV and atom at the Fermi level.", "The resistivity times λ is 13.4 × 10⁻¹⁶ Ω m² in the ab plane and 22.7 along c, with a harmonic mean of 15.5.", "The remaining notes are on the crystal's structure and ground state.", "The magnetic order is undecided, since the lowest states are too close to rank with confidence."]}, "run_times": {"this_property": ["r²SCAN single point with band energies, 25 runs (20 atoms, 288 k-points, spin-polarised): from 40 s (bands at 50 k-points) to 2.0 min (bands at 466 k-points) on 16 vCPUs (AMD EPYC), summing to 40 min.", "BoltzTraP2, band interpolation and Boltzmann transport, 5 runs (20 atoms, 16 bands): from 5 s (50 irreducible k-points) to 18 s (1,855 irreducible k-points) on 4 vCPUs (AMD EPYC), summing to 42 s.", "BoltzTraP2, band interpolation and Boltzmann transport (20 atoms, 16 bands, 5,120 irreducible k-points): 2.3 min on 32 vCPUs (AMD EPYC).", "Together these used 12 vCPU-hours."]}}